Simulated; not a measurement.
{"formula": "KEuPS4", "space_group": "Pnma", "property": "Mössbauer parameters", "of": {"nucleus": "151Eu"}, "method": {"name": "r²SCAN+rVV10", "program": "dft", "known_error": "In our tests its isomer shifts missed 26 measured ones by 1.3 mm/s on average, of a range of 14."}, "notes": ["The parameters are for atoms at rest. Velocities are for the γ ray of 21.54 keV. The coupling is eQVzz, for the ground level's tabulated quadrupole moment Q of +903 mb (Stone, IAEA, INDC(NDS)-0833, 2021).", "The isomer shift is against EuF₃, from the density at the nucleus by a straight line that is fitted to the measured shifts of 26 sites. It spreads the shifts of Eu(II) about half as widely again as they are measured. For Eu(III) it has held only in oxides and a fluoride. Beside Cl and Br, r²SCAN left that ion partly divalent, and its shift 4 mm/s too low. We haven't compared this nucleus's calculated couplings with measured ones.", "Spin–orbit coupling is left out, which can move the gradients at and beside Eu. In our tests it moved some heavy elements' by next to nothing, and Bi's in Bi₂Se₃ by over half.", "The gradients are those of the magnetic state, whose order, uneven filling of the orbitals or slight distortion can give a site a gradient or an asymmetry that the structure's symmetry forbids.", "The remaining notes are on the crystal's structure and ground state.", "r²SCAN can make the volume of a compound of divalent Eu 5% too small.", "r²SCAN puts europium's filled 4f states too high, so the real gap may be much wider than r²SCAN's.", "r²SCAN+rVV10 can choose the wrong magnetic order, or give one to a crystal that really has none."], "caution": "The crystal's structure or ground state is in some doubt; see the notes after the results.", "values": {"sites": {"Eu": {"isomer_shift_mm_per_s": -12.7, "quadrupole_coupling_mm_per_s": -10.67, "Vzz_1e21_V_per_m2": -8.49, "asymmetry": 0.44, "Vzz_axis": "along a"}}}, "structure": {"cell": {"a": 16.644, "b": 6.581, "c": 6.42}, "sites": [["K", "4c", 0.2115, 0.25, 0.0181], ["Eu", "4c", 0.4782, 0.25, 0.205], ["P", "4c", 0.4022, 0.25, 0.719], ["S", "4c", 0.0232, 0.25, 0.8465], ["S", "4c", 0.3319, 0.25, 0.4606], ["S", "8d", 0.1212, 0.5012, 0.4002]], "relaxed_in": "r²SCAN+rVV10", "starting_structure": "a measured one from the Crystallography Open Database"}, "ground_state": {"method": "r²SCAN+rVV10", "program": "dft", "energy_above_hull_meV_per_atom": 0, "magnetic_order": "ferromagnetic", "kind_of_order_is_decided_in_this_method": false}, "notes_on_the_results": {"notes": ["No hyperfine field is given, since in our tests at Eu and Gd its contact part was 3 to 8 times the whole measured field.", "The remaining notes are on the crystal's structure and ground state.", "The magnetic order is undecided, since the lowest states are too close to rank with confidence."]}, "run_times": {"this_property": ["r²SCAN+rVV10 single point with electric field gradients (28 atoms, 60 k-points, spin-polarised): 60 s on 16 vCPUs (AMD EPYC)."]}}